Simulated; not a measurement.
{"fragment": "CH2CHCH2", "formula": "C3H5", "face": "IrSi(011)", "about": "Part of a network of reactions for the thermal atomic layer deposition of IrSi on itself. The slab was cut from the crystal at rev-vdW-DF2's lattice (a = 5.556, b = 3.295, c = 6.265 Å), and is 7.4 Å thick, with its lowest 50% of atoms held and Si outermost. In rev-vdW-DF2 it had the lowest surface energy, by only 1 to 3%, of 38 endings of 9 low-index faces that aren't polar, each in its smallest cell, at chemical potentials midway between those of the film's equilibria with its two neighbouring solids. In rev-vdW-DF2's tests of this slab with Cl, CO and an adatom, a finer k-mesh than the energies' moved an energy of adsorption by up to 0.03 eV (1.6%), and more held layers by 0.07 eV (4.1%), where the percentages are of those energies' mean size.", "method": "Plane-wave PAW DFT. rev-vdW-DF2 made the structures and vibrations, from starts that learned potentials proposed, and r²SCAN+rVV10, optB88-vdW and RPBE are single points on those structures. optB88-vdW is close kin to rev-vdW-DF2, so their agreement shows little, and RPBE has no dispersion, so it binds large fragments too weakly. A star marks what is adsorbed. Each fragment is alone in its cell on a clean face, where a film that grows is crowded and rough. Energies are electronic, with no zero-point energy unless they say so. The slab is Ir48Si48, with its lowest 48 atoms held, in a cell of 1.57 nm² by 22.5 Å, with a dipole correction. Its k-mesh is 2×2 shifted for structures and 2×2 shifted for energies, which are extrapolated from a Gaussian smearing of 0.2 eV. Each energy had a search for lower electronic states. rev-vdW-DF2's also tested for a magnet, and the other methods have spin only where it found one. Free molecules and solids were relaxed in rev-vdW-DF2 too, in cells and meshes of their own, and each method has one cutoff for them and the slab. Atoms count as bonded within 1.22 times the sum of their covalent radii plus 0.1 Å, and hollows of different stacking aren't told apart. Wavenumbers are with the slab held still, so by the reduced mass the stretch of a bond to one of its atoms is too low, by up to about half where that atom is much the lighter.", "search": "The learned potential PET-MAD relaxed 112 starts, which were made by docking it at random sites. It then tried 64 changes to the lowest. Another learned potential relaxed 144 more starts. DFT relaxed 2 of the proposed structures.", "known_errors": ["Against 9 binding energies of H, O and small molecules on Ru, Rh and Ir, derived from measurements, the mean absolute error was 0.33 eV (29% of the mean size) in rev-vdW-DF2, 0.49 (43%) in r²SCAN+rVV10, 0.33 (29%) in optB88-vdW and 0.29 (25%) in RPBE. In rev-vdW-DF2, all of them were too strong. RPBE's error is mostly that of NH₃ and two alkanes, which it binds too weakly or not at all. In rev-vdW-DF2, 7 differences between them of over 0.2 eV (0.61 on average) were 25% off, and 100% had the right sign. So rev-vdW-DF2 missed our pass mark (0.2 eV and 25%, with differences under 50% off and 85% right in sign). Trends between faces are barely tested. No measured case had a halogen, a precursor or a large ligand, or was on Mo or a compound.", "A random 75 early fragments were searched again, about three times as hard and from another seed. In rev-vdW-DF2 that found a state over 0.1 eV lower (3% of a mean formation energy) in 6 of them, by at most 0.8 eV. The larger ones among them had had about 50 to 65 starts on PET-MAD, where later ones have 112."], "formation_energy_eV": {"reaction": "3 CH4(g) → CH2CHCH2* + 3.5 H2(g)", "rev-vdW-DF2": 1.86, "r²SCAN+rVV10": 1.91, "optB88-vdW": 1.93, "RPBE": 2.93, "range": "1.07 eV, 50% of their mean size (0.07 eV without RPBE)", "signs": "agree"}, "in_rev-vdW-DF2": {"bonded": "C to 1 Si (×2); C to 1 Ir", "bonds_to_the_slab_Å": {"C1–Si(s)": [1.9], "C4–Ir(s)": [2.26], "C6–Si(s)": [1.9]}, "own_bonds_Å": {"C1–H2": 1.1, "C1–H3": 1.1, "C1–C4": 1.53, "C4–H5": 1.1, "C4–C6": 1.53, "C6–H7": 1.1, "C6–H8": 1.1}, "bader_charge_e": -1.23, "bader_charges_e": {"C1": -0.63, "H2": 0.02, "H3": 0.03, "C4": -0.08, "H5": 0.03, "C6": -0.63, "H7": 0.02, "H8": 0.02}, "work_function_eV": {"clean": 4.95, "with_it": 4.72}, "d_band_centre_of_the_bonded_atoms_when_clean_eV": -2.08, "largest_move_of_a_slab_atom_Å": 0.2, "poses_and_their_eV_above_it_on_the_structures_mesh": [["C to 1 Si (×2); C to 1 Ir", 0.0], ["C to 1 Si (×2); C to 1 Ir", 0.05]], "structure_Å": "C1 0.00 0.00 1.88; H2 0.57 -0.45 2.70; H3 -1.07 0.02 2.14; C4 0.50 1.38 1.46; H5 -0.21 2.19 1.72; C6 1.93 1.72 1.90; H7 2.36 0.97 2.58; H8 2.00 2.71 2.36; Si(s) 0.17 -0.83 0.18; Ir(s) 0.42 1.44 -0.79; Si(s) 2.70 1.75 0.16"}, "run_times": ["a search for a fragment's poses with the learned potential PET-MAD (104 atoms): 527 s on 16 vCPUs (Intel Xeon).", "relaxations with a learned potential, and not DFT (104 atoms): 15 s on one shared H100.", "rev-vdW-DF2 relaxation of a slab, 3 runs (96 to 104 atoms): 55 to 324 s each on 16 vCPUs (AMD EPYC, Intel Xeon).", "rev-vdW-DF2 single point on a slab, with a search for lower electronic states, 3 runs (96 to 104 atoms): 24 to 324 s each on 16 vCPUs (AMD EPYC).", "r²SCAN+rVV10 single point on a slab, with a search for lower electronic states, 2 runs (96 to 104 atoms): 126 to 294 s each on 16 vCPUs (AMD EPYC, Intel Xeon).", "optB88-vdW single point on a slab, with a search for lower electronic states, 2 runs (96 to 104 atoms): 24 to 53 s each on 16 vCPUs (AMD EPYC, Intel Xeon).", "RPBE single point on a slab, with a search for lower electronic states, 2 runs (96 to 104 atoms): 22 to 42 s each on 16 vCPUs (AMD EPYC).", "rev-vdW-DF2 force constants of an adsorbate by finite differences in the DFT code, 2 runs (104 atoms): 413 to 1,606 s each on 16 vCPUs (AMD EPYC, Intel Xeon)."]}